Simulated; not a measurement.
{"formula": "SrCaFe2O5", "space_group": "Pna2_1", "property": "electric field gradients and quadrupole couplings", "method": {"name": "r²SCAN+U (U = 2.5 eV on Fe)", "program": "dft", "known_error": "In our tests on 74 crystals, none a known magnet or with a U, 83 quadrupole couplings lay typically 10% from the measured ones, but small ones can be far off, and in four salts with nearly degenerate d orbitals Fe's Mössbauer splittings were mostly 1.6 to 3 times too large."}, "notes": ["The gradients are for atoms at rest. Vzz is the tensor's principal value of largest size. A coupling is the size of eQVzz/h, for the isotope's tabulated quadrupole moment Q (Stone, IAEA, INDC(NDS)-0833, 2021). A site's number counts its element's sites in the structure's order.", "The gradients are those of the magnetic state, whose order, uneven filling of the orbitals or slight distortion can give a site a gradient or an asymmetry that the structure's symmetry forbids. Where it makes a site's atoms differ, the largest is given. An NQR line leaves out the hyperfine field of that order, which would split it.", "The remaining notes are on the crystal's structure and ground state.", "In our tests on oxides, the gap in r²SCAN with a U missed measured ones by 0.5 eV on average, and was about as often too wide as too narrow.", "r²SCAN+U can choose the wrong magnetic order, or give one to a crystal that really has none."], "caution": "Some of these results are doubtful; see the notes after them.", "structure": {"cell": {"a": 5.48, "b": 5.655, "c": 15.115}, "sites": [["Sr", "4a", 0.0112, 0.017, 0], ["Ca", "4a", 0.0097, 0.0272, 0.2845], ["Fe", "4a", 0.0061, 0.5004, 0.8837], ["Fe", "4a", 0.0493, 0.5694, 0.1438], ["O", "4a", 0.0018, 0.5456, 0.5297], ["O", "4a", 0.0375, 0.5755, 0.7485], ["O", "4a", 0.1079, 0.1298, 0.6491], ["O", "4a", 0.242, 0.2501, 0.3964], ["O", "4a", 0.2452, 0.7474, 0.3733]], "relaxed_in": "r²SCAN+U (U = 2.5 eV on Fe)", "starting_structure": "a calculated one from the Open Quantum Materials Database"}, "values": {"sites": {"Sr": {"Vzz_1e21_V_per_m2": 4.22, "asymmetry": 0.33, "isotope": "87Sr", "quadrupole_coupling_size_MHz": 31.1, "highest_NQR_line_MHz": 5.14}, "Ca": {"Vzz_1e21_V_per_m2": 2.59, "asymmetry": 0.23, "isotope": "43Ca", "quadrupole_coupling_size_MHz": 2.55, "highest_NQR_line_MHz": 0.544}, "Fe1": {"Vzz_1e21_V_per_m2": 8.29, "asymmetry": 0.19}, "Fe2": {"Vzz_1e21_V_per_m2": -7.96, "asymmetry": 0.08}, "O1": {"Vzz_1e21_V_per_m2": 4.96, "asymmetry": 0.17, "Vzz_axis": "along c", "isotope": "17O", "quadrupole_coupling_size_MHz": 3.07, "highest_NQR_line_MHz": 0.916}, "O2": {"Vzz_1e21_V_per_m2": 4.79, "asymmetry": 0.36, "Vzz_axis": "along c", "isotope": "17O", "quadrupole_coupling_size_MHz": 2.96, "highest_NQR_line_MHz": 0.867}, "O3": {"Vzz_1e21_V_per_m2": 4.52, "asymmetry": 0.85, "Vzz_axis": "at 24° to its shortest bond (to Fe)", "isotope": "17O", "quadrupole_coupling_size_MHz": 2.8, "highest_NQR_line_MHz": 0.758}, "O4": {"Vzz_1e21_V_per_m2": 5.18, "asymmetry": 0.12, "Vzz_axis": "towards a neighbouring Fe", "isotope": "17O", "quadrupole_coupling_size_MHz": 3.21, "highest_NQR_line_MHz": 0.96}, "O5": {"Vzz_1e21_V_per_m2": 4.8, "asymmetry": 0.39, "Vzz_axis": "towards a neighbouring Fe", "isotope": "17O", "quadrupole_coupling_size_MHz": 2.97, "highest_NQR_line_MHz": 0.866}}}, "ground_state": {"method": "r²SCAN+U", "program": "dft", "energy_above_hull_meV_per_atom": 0, "magnetic_order": "antiferromagnetic"}, "notes_on_the_results": {"notes": ["By Löwdin's projections, O1's p orbital along the axis of Vzz holds 1.64 electrons, and the two across it 1.73 each on average; O4's p orbital along the axis of Vzz holds 1.65 electrons, and the two across it 1.74 each on average; O5's p orbital along the axis of Vzz holds 1.66 electrons, and the two across it 1.74 each on average. These counts move charge from anions to cations, so they compare only between sites with like neighbours, and to about 0.03 electron. In our tests an imbalance of under 0.2 electron followed the gradient poorly.", "Where the asymmetry is near 1, Vzz's sign and axis say little."]}, "run_times": {"this_property": ["r²SCAN+U single point with electric field gradients (36 atoms, 100 k-points, spin-polarised): 1.9 min on 16 vCPUs (AMD EPYC).", "r²SCAN+U single point (36 atoms, 100 k-points, spin-polarised): 3.1 min on 16 vCPUs (Intel Xeon).", "Together these used 80 vCPU-minutes."]}}